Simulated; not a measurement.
{"formula": "Bi2CuInSe5", "space_group": "Cmc2_1", "property": "orbital make-up of the electronic states", "method": {"name": "r²SCAN+rVV10, with Löwdin's projections of the states", "program": "our DFT code", "known_error": "In our tests on 61 crystals, our DFT code and VASP agreed within 0.05 eV on a centre and 1 point on a share nine times in ten, but another choice of orbitals often changes a share by 10 to 60% of itself, and typically moves a centre by 0.1 eV, or by 0.3 for an early metal's d and 0.7 for a metal's p."}, "notes": ["Our DFT code projects the states on free atoms' orbitals, made orthogonal by Löwdin's method, and our own script averages over energy, so counts and shares are approximate.", "A shell's centre is the mean energy of the middle 80% of its filled states, over all its element's atoms, and its marks are the means around their 10% and 90% points. Its count includes its share of the bonds, so a formally empty shell has one too.", "Energies are from the valence-band top, and states are counted down to −12 eV, or −17 for Bi 6s, Bi 6p, In 5s, In 5p and Se 4p. A shell may have gaps between its marks, so its centre is a mean and needn't be a level. Weight in a distant band can pull a mark far out, and the centre too.", "The shares of the highest filled and the lowest empty state are means over any states that are degenerate with them. Those within 0.3 eV can differ, since a flatter band nearby can outweigh that state.", "The rest of the states lies in shells that aren't named, such as most elements' outer s, or in no orbital, as between the atoms. Most metals' empty p shells aren't projected on, so their neighbours' counts and shares take in part of that weight.", "These states are calculated without spin–orbit coupling, which would split Bi 6p, In 5p and Se 4p, and could mix or swap the make-up of the band edges.", "The remaining notes are on the crystal's structure and ground state.", "The ground state's band edges weren't searched for again with spin–orbit coupling, so its gap with that may be too wide. The ground state's two gaps alone don't show whether spin–orbit coupling has inverted the bands.", "r²SCAN+rVV10 puts Cu's and Ag's filled d levels too high, so such a compound's gap is typically 0.6 to 1.1 eV too narrow, and can close.", "With spin–orbit coupling a gap in r²SCAN+rVV10 is usually too narrow, unless the bands are inverted, so it needn't be nearer the real one than the gap without."], "values": {"filled_shells": {"Bi 6s": {"electrons_per_atom": 1.9, "centre_eV": -11.14, "lower_mark_eV": -14.4, "upper_mark_eV": -5.6}, "Bi 6p": {"electrons_per_atom": 2.3, "centre_eV": null, "lower_mark_eV": null, "upper_mark_eV": -1.7}, "Cu 3d": {"electrons_per_atom": 9.7, "centre_eV": -2.0, "lower_mark_eV": -3.5, "upper_mark_eV": -0.8}, "In 5s": {"electrons_per_atom": 1.0, "centre_eV": -6.44, "lower_mark_eV": -12.5, "upper_mark_eV": -3.6}, "In 5p": {"electrons_per_atom": 1.6, "centre_eV": null, "lower_mark_eV": null, "upper_mark_eV": -2.0}, "Se 4p": {"electrons_per_atom": 4.6, "centre_eV": -3.14, "lower_mark_eV": -5.7, "upper_mark_eV": -1.0}}, "shares_within_0.3_eV_of_the_valence_band_top_percent": {"Se 4p": 53, "Cu 3d": 41, "Bi 6p": 2, "In 5p": 1, "the rest": 3}, "shares_within_0.3_eV_of_the_conduction_band_bottom_percent": {"Bi 6p": 46, "Se 4p": 25, "In 5s": 10, "In 5p": 3, "Cu 3d": 2, "Bi 6s": 1, "the rest": 13}, "shares_of_the_highest_filled_state_percent": {"Se 4p": 57, "Cu 3d": 41, "the rest": 2}, "shares_of_the_lowest_empty_state_percent": {"Bi 6p": 61, "Se 4p": 15, "In 5s": 3, "Cu 3d": 2, "Bi 6s": 1, "In 5p": 1, "the rest": 17}}, "structure": {"cell": {"a": 3.957, "b": 18.313, "c": 12.565}, "sites": [["Bi", "4a", 0, 0.0985, 0], ["Bi", "4a", 0, 0.106, 0.4041], ["Cu", "4a", 0, 0.4309, 0.1984], ["In", "4a", 0, 0.2224, 0.6492], ["Se", "4a", 0, 0.0398, 0.6006], ["Se", "4a", 0, 0.2843, 0.9881], ["Se", "4a", 0, 0.3111, 0.2813], ["Se", "4a", 0, 0.368, 0.6523], ["Se", "4a", 0, 0.4953, 0.3636]], "relaxed_in": "r²SCAN+rVV10", "starting_structure": "a calculated one from the Alexandria database"}, "ground_state": {"method": "r²SCAN+rVV10", "program": "our DFT code", "energy_above_hull_meV_per_atom": 69, "magnetic_order": "none"}, "notes_on_the_results": {"notes": ["Part of Bi 6p lies far down, among the s bands, which pull its lower mark down to −10.9 eV, and can pull its centre too, which comes out at −4.36 eV, so neither is given as a value.", "Part of In 5p lies far down, among the s bands, which pull its lower mark down to −13.7 eV, and can pull its centre too, which comes out at −6.39 eV, so neither is given as a value."]}, "run_times": {"this_property": ["Our DFT code, r²SCAN+rVV10 single point with density of states (18 atoms, 192 k-points, 980-point k-mesh for the density of states): 4.7 min on 16 vCPUs (Intel Xeon)."]}}